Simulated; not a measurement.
{"formula": "YMgIr", "space_group": "P-62m", "property": "orbital make-up of the electronic states", "method": {"name": "r²SCAN, with Löwdin's projections of the states", "program": "our DFT code", "known_error": "In our tests on 61 crystals, our DFT code and VASP agreed within 0.05 eV on a centre and 1 point on a share nine times in ten, but another choice of orbitals often changes a share by 10 to 60% of itself, and typically moves a centre by 0.1 eV, or by 0.3 for an early metal's d and 0.7 for a metal's p."}, "notes": ["Our DFT code projects the states on free atoms' orbitals, made orthogonal by Löwdin's method, and our own script averages over energy, so counts and shares are approximate.", "A shell's centre is the mean energy of the middle 80% of its filled states, over all its element's atoms, and its marks are the means around their 10% and 90% points. Its count includes its share of the bonds, so a formally empty shell has one too.", "Energies are from the Fermi level, and states are counted down to −12 eV, or −17 for Y 4d. A shell may have gaps between its marks, so its centre is a mean and needn't be a level. Weight in a distant band can pull a mark far out, and the centre too.", "Densities of states are of both spins, and are converged to about 5%, except beside narrow peaks and in dips. Those at the Fermi level are averaged over about 0.1 eV, so beside a steep edge they take in its tail.", "The rest of the states lies in shells that aren't named, such as most elements' outer s, or in no orbital, as between the atoms. Most metals' empty p shells aren't projected on, so their neighbours' counts and shares take in part of that weight.", "The d shell of Y is wide enough to take in part of the neighbours' states, so its weight in the filled states and at the Fermi level can be too high.", "These states are calculated without spin–orbit coupling, which would split Ir 5d."], "caution": "The crystal's structure or ground state is in some doubt; see the notes after the results.", "values": {"filled_shells": {"Y 4d": {"electrons_per_atom": 2.1, "centre_eV": -2.62, "lower_mark_eV": -4.2, "upper_mark_eV": -0.7}, "Ir 5d": {"electrons_per_atom": 8.5, "centre_eV": -2.43, "lower_mark_eV": -3.4, "upper_mark_eV": -1.6}}, "states_at_the_fermi_level_per_eV_per_atom": 0.43, "mean_states_per_eV_per_atom_in_ranges_from_the_fermi_level": {"−1.5 to 0 eV": 0.41, "−0.3 to 0 eV": 0.32, "0 to 0.3 eV": 0.57, "0 to 1.5 eV": 0.7}, "shares_at_the_fermi_level_percent": {"Y 4d": 41, "Ir 5d": 21, "the rest": 38}, "states_at_the_fermi_level_per_eV_per_atom_of_its_element": {"Y 4d": 0.52, "Ir 5d": 0.27}}, "structure": {"cell": {"a": 7.229, "c": 4.065}, "sites": [["Y", "3f", 0.4096, 0, 0], ["Mg", "3g", 0.7563, 0, 0.5], ["Ir", "1a", 0, 0, 0], ["Ir", "2d", "1/3", "2/3", 0.5]], "relaxed_in": "r²SCAN", "starting_structure": "a calculated one from the Open Quantum Materials Database"}, "ground_state": {"method": "r²SCAN", "program": "our DFT code", "energy_above_hull_meV_per_atom": 8, "magnetic_order": "none"}, "notes_on_the_results": {"notes": ["Within 1.5 eV of the Fermi level the density of states, per eV and atom and averaged over about 0.1 eV, is highest (0.98) at +1.25 eV. It stays above half of that from +0.03 to +1.48 eV. Within 1.5 eV of the Fermi level it is lowest (0.26) at −0.60 eV.", "The remaining notes are on the crystal's structure and ground state.", "The crystal lies 8 meV per atom above another structure of this formula, one from OQMD in space group Pnma."]}, "run_times": {"this_property": ["Our DFT code, r²SCAN single point with density of states (9 atoms, 324 k-points, 1,936-point k-mesh for the density of states): 24 s on 16 vCPUs (AMD EPYC)."]}}